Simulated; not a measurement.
{"formula": "IrIn6Bi2", "space_group": "Amm2", "property": "orbital make-up of the electronic states", "method": {"name": "r²SCAN+rVV10, with Löwdin's projections of the states", "program": "our DFT code", "known_error": "In our tests on 61 crystals, our DFT code and VASP agreed within 0.05 eV on a centre and 1 point on a share nine times in ten, but another choice of orbitals often changes a share by 10 to 60% of itself, and typically moves a centre by 0.1 eV, or by 0.3 for an early metal's d and 0.7 for a metal's p."}, "notes": ["Our DFT code projects the states on free atoms' orbitals, made orthogonal by Löwdin's method, and our own script averages over energy, so counts and shares are approximate.", "A shell's centre is the mean energy of the middle 80% of its filled states, over all its element's atoms, and its marks are the means around their 10% and 90% points. Its count includes its share of the bonds, so a formally empty shell has one too.", "Energies are from the Fermi level, and states are counted down to −12 eV, or −17 for In 5s, In 5p, Bi 6s and Bi 6p. A shell may have gaps between its marks, so its centre is a mean and needn't be a level. Weight in a distant band can pull a mark far out, and the centre too.", "Densities of states are of both spins, and are converged to about 5%, except beside narrow peaks and in dips. Those at the Fermi level are averaged over about 0.1 eV, so beside a steep edge they take in its tail.", "The rest of the states lies in shells that aren't named, such as most elements' outer s, or in no orbital, as between the atoms. Most metals' empty p shells aren't projected on, so their neighbours' counts and shares take in part of that weight.", "These states are calculated without spin–orbit coupling, which would split Bi 6p, In 5p and Ir 5d."], "values": {"filled_shells": {"Ir 5d": {"electrons_per_atom": 8.1, "centre_eV": -2.8, "lower_mark_eV": -4.8, "upper_mark_eV": -1.3}, "In 5s": {"electrons_per_atom": 1.2, "centre_eV": -5.26, "lower_mark_eV": -8.8, "upper_mark_eV": -1.3}, "In 5p": {"electrons_per_atom": 1.8, "centre_eV": null, "lower_mark_eV": null, "upper_mark_eV": -0.8}, "Bi 6s": {"electrons_per_atom": 1.7, "centre_eV": -10.82, "lower_mark_eV": -12.2, "upper_mark_eV": -4.8}, "Bi 6p": {"electrons_per_atom": 3.2, "centre_eV": -2.89, "lower_mark_eV": -6.5, "upper_mark_eV": -0.8}}, "states_at_the_fermi_level_per_eV_per_atom": 0.44, "mean_states_per_eV_per_atom_in_ranges_from_the_fermi_level": {"−1.5 to 0 eV": 0.44, "−0.3 to 0 eV": 0.42, "0 to 0.3 eV": 0.4, "0 to 1.5 eV": 0.43}, "shares_at_the_fermi_level_percent": {"In 5p": 40, "In 5s": 20, "Bi 6p": 19, "Ir 5d": 13, "Bi 6s": 4, "the rest": 4}, "states_at_the_fermi_level_per_eV_per_atom_of_its_element": {"Ir 5d": 0.51, "In 5s": 0.13, "In 5p": 0.27, "Bi 6s": 0.073, "Bi 6p": 0.38}}, "structure": {"cell": {"a": 4.166, "b": 15.318, "c": 7.149}, "sites": [["Ir", "2a", 0, 0, 0], ["In", "2a", 0, 0, 0.3915], ["In", "2b", 0.5, 0, 0.7177], ["In", "4d", 0, 0.1618, 0.8146], ["In", "4e", 0.5, 0.1039, 0.1228], ["Bi", "4e", 0.5, 0.1977, 0.4937]], "relaxed_in": "r²SCAN+rVV10", "starting_structure": "a calculated one from the Alexandria database"}, "ground_state": {"method": "r²SCAN+rVV10", "program": "our DFT code", "energy_above_hull_meV_per_atom": 54, "magnetic_order": "none"}, "notes_on_the_results": {"notes": ["Part of In 5p lies far down, among the s bands, which pull its lower mark down to −9.7 eV, and can pull its centre too, which comes out at −3.85 eV, so neither is given as a value.", "Within 1.5 eV of the Fermi level the density of states, per eV and atom and averaged over about 0.1 eV, is highest (0.60) at −1.45 eV. Within 1.5 eV of the Fermi level it is lowest (0.31) at −0.40 eV."]}, "run_times": {"this_property": ["Our DFT code, r²SCAN+rVV10 single point with density of states (9 atoms, 324 k-points, 1,600-point k-mesh for the density of states): 56 s on 16 vCPUs (AMD EPYC)."]}}